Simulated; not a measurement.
{"formula": "ZrNb3(PO4)6", "space_group": "R3", "property": "band gap", "method": {"name": "HSE06, without phonons or spin–orbit coupling", "program": "dft", "known_error": "In our one test on a magnet of a 4d or 5d metal HSE06's gap was about 2 eV wider than the measured one, and in 44 magnetic insulators of 3d metals it missed by 0.7 eV on average."}, "notes": ["HSE06's band edges were sought on its k-mesh, at points where the ground state's bands lie at or near their edges, and where its own levels pointed to a narrower gap. So a place that symmetry doesn't fix is usually taken from those bands, and is only rough.", "An atomic sphere holds only a third to three quarters of a 4d or 5d ion's spin.", "Coordinates of k are in the reciprocal axes of the conventional cell.", "The remaining notes are on the crystal's structure and ground state.", "r²SCAN can choose the wrong magnetic order, or give one to a crystal that really has none."], "caution": "Some of these results are doubtful; see the notes after them.", "values": {"band_gap_eV": 0.93, "gap_type": "direct", "valence_top_at": "near k = (0.24, −0.14, 0.07)", "conduction_bottom_at": "near k = (0.24, −0.14, 0.07)", "least_direct_gap_eV": 0.93, "sizes_of_the_largest_moments_within_atomic_spheres_μB": {"Nb": 0.48}}, "structure": {"cell": {"a": 8.784, "c": 22.283}, "sites": [["Zr", "3a", 0, 0, 0.0003], ["Nb", "3a", 0, 0, 0.2186], ["Nb", "3a", 0, 0, 0.502], ["Nb", "3a", 0, 0, 0.7189], ["P", "9b", 0.0492, 0.3834, 0.7769], ["P", "9b", 0.0566, 0.6747, 0.2776], ["O", "9b", 0.0066, 0.8222, 0.5547], ["O", "9b", 0.0257, 0.8314, 0.2683], ["O", "9b", 0.0431, 0.2083, 0.056], ["O", "9b", 0.042, 0.2075, 0.7691], ["O", "9b", 0.154, 0.4728, 0.1207], ["O", "9b", 0.1596, 0.7072, 0.6172], ["O", "9b", 0.1606, 0.4748, 0.833], ["O", "9b", 0.1706, 0.7117, 0.3332]], "relaxed_in": "r²SCAN", "starting_structure": "a guess, made by putting other elements into another crystal's structure, and relaxing or resizing it with learned potentials"}, "ground_state": {"method": "r²SCAN", "program": "dft", "energy_above_hull_meV_per_atom": 0, "band_gap_eV": 0.13, "magnetic_order": "ferromagnetic"}, "notes_on_the_results": {"notes": ["Both edges belong to the majority spin.", "The conduction bands are as low at Γ, to within 0.01 eV.", "HSE06 can hold up moments and open a false gap in a compound of a 4d or 5d metal that is really a metal, as many ruthenates and molybdates are."]}, "run_times": {"this_property": ["HSE06 single point with band energies, 3 runs (34 atoms, 16 k-points, spin-polarised): from 2.6 min (bands at 5 k-points) to 6.8 min (bands at 19 k-points) on 16 vCPUs (AMD EPYC), summing to 15 min.", "PBEsol+U single point, 2 runs (34 atoms, 9 k-points, spin-polarised): 25 s each on 4 vCPUs (AMD EPYC).", "PBEsol+U search for the lowest filling of the orbitals (34 atoms, 9 k-points, spin-polarised, light settings): 3.9 min on 4 vCPUs (AMD EPYC).", "HSE06 single point with band energies (34 atoms, 16 k-points, bands at 5 k-points, spin-polarised): 5.8 min on 16 vCPUs (AMD EPYC).", "Together these used 5.8 vCPU-hours."]}}